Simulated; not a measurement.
{"formula": "Y2Zr2O7", "space_group": "C2/m", "property": "effective masses", "method": {"name": "r²SCAN without spin–orbit coupling or phonons, as the bare bands' conductivity masses, averaged over each edge's carriers at 300 K", "program": "The DFT code and BoltzTraP2 26.3.1", "known_error": "In our tests against HSE06 with spin–orbit coupling, r²SCAN's mean masses were 8% off for the electrons of 12 semiconductors and 13% off for the holes of nine, which were mostly too light."}, "notes": ["A carrier's mass is the harmonic mean over directions.", "The distance to the next band is the least at one k-point, among the states within 0.1 eV of the edge.", "Coordinates of k are in the reciprocal axes of the conventional cell.", "The remaining notes are on the crystal's structure and ground state.", "The gap in r²SCAN is typically 20 to 30% too narrow, by our tests."], "caution": "The crystal's structure or ground state is in some doubt; see the notes after the results.", "values": {"electron_mass_mₑ": 0.52, "electron_masses_by_direction_mₑ": {"at 13° from the normal to the ab plane": 0.48, "along b": 0.54, "at 13° from a": 0.56}, "electron_density_of_states_mass_mₑ": 0.52, "effective_density_of_conduction_states_at_300_K_per_cm3": 9.3e+18, "conduction_bottom_at": "Γ", "distance_to_the_next_conduction_band_eV": 0.51, "hole_mass_mₑ": 2.6, "hole_masses_by_direction_mₑ": {"at 11° from [10−1]": 1.6, "along b": 2.8, "at 2° from [101]": 4.9}, "hole_density_of_states_mass_mₑ": 5.2, "effective_density_of_valence_states_at_300_K_per_cm3": 3e+20, "valence_top_at": "zone-boundary point k = (0, 1, 0.5)", "distance_to_the_next_valence_band_eV": 0.03}, "structure": {"cell": {"a": 6.941, "b": 9.44, "c": 5.564, "beta": 99.84}, "sites": [["Y", "4g", 0, 0.3087, 0], ["Zr", "4i", 0.2569, 0, 0.4007], ["O", "2c", 0, 0, 0.5], ["O", "4i", 0.442, 0, 0.7315], ["O", "8j", 0.2328, 0.1742, 0.2009]], "relaxed_in": "r²SCAN", "starting_structure": "a calculated one from the Materials Project"}, "ground_state": {"method": "r²SCAN", "program": "dft", "energy_above_hull_meV_per_atom": 127, "magnetic_order": "none"}, "notes_on_the_results": {"notes": ["The remaining notes are on the crystal's structure and ground state.", "Another structure of this formula, one from the Materials Project in space group Fd-3m, lies 73 meV per atom below the crystal."]}, "run_times": {"this_property": ["r²SCAN single point with band energies (11 atoms, 60 k-points, bands at 97 k-points): 13 s on 4 vCPUs (AMD EPYC).", "r²SCAN single point with band energies, 4 runs (11 atoms, 60 k-points): from 9 s (bands at 264 k-points) to 14 s (bands at 320 k-points) on 16 vCPUs (AMD EPYC), summing to 44 s.", "BoltzTraP2, band interpolation and Boltzmann transport (11 atoms, 6 bands, 618 irreducible k-points): 9 s on 4 vCPUs (Intel Xeon).", "Together these used 13 vCPU-minutes."]}}